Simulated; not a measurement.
{"formula": "YScZr2Sb2", "space_group": "I4mm", "property": "Bader charges", "method": {"name": "r²SCAN, with Bader's analysis of the density", "program": "our DFT code", "known_error": "In our tests on over 100 crystals, our DFT code's and VASP's mean charges of an element differed by 0.01 e in the median, and by about 0.3 e at most, in perchlorates, where our DFT code's match a calculation with all the electrons."}, "notes": ["A Bader charge is not an oxidation state: in a salt it's usually smaller, and in an alloy it also counts how the atoms share the space.", "Our own script averages the atoms' charges, and gives any maximum of the density on a bond between two like atoms of a non-metal or metalloid to those atoms.", "Electrons between the atoms, as in an electride, count as an atom's unless the density has a maximum there.", "The values leave out spin–orbit coupling."], "caution": "The crystal's structure or ground state is in some doubt; see the notes after the results.", "structure": {"cell": {"a": 4.227, "c": 16.346}, "sites": [["Y", "2a", 0, 0, 0], ["Sc", "2a", 0, 0, 0.3509], ["Zr", "4b", 0, 0.5, 0.1796], ["Sb", "2a", 0, 0, 0.5422], ["Sb", "2a", 0, 0, 0.814]], "relaxed_in": "r²SCAN", "starting_structure": "a calculated one from the Open Quantum Materials Database"}, "values": {"mean_charges_e": {"Y": 1.52, "Sc": 1.41, "Zr": 0.55, "Sb": -2.01}, "mean_basin_volumes_Å3": {"Y": 17.3, "Sc": 14.1, "Zr": 20.2, "Sb": 37.2}}, "ground_state": {"method": "r²SCAN", "program": "our DFT code", "energy_above_hull_meV_per_atom": 25, "magnetic_order": "ferromagnetic"}, "notes_on_the_results": {"notes": ["The remaining notes are on the crystal's structure and ground state.", "DFT often gives a metal weak moments that the real one lacks, so this one's may not be real."]}, "run_times": {"this_property": ["Our DFT code, r²SCAN single point with Bader charges (6 atoms, 576 k-points, spin-polarised): 83 s on 4 vCPUs (AMD EPYC)."]}}